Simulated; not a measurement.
{"formula": "TiVRhGa", "space_group": "F-43m", "property": "magnetic ground state among collinear orders", "method": {"name": "r²SCAN", "program": "dft", "known_error": "On insulators without a U in our tests, it told rightly whether a magnet has a net moment or is an antiferromagnet in 124 of 135, missed measured ordered moments by 0.4 μB on average, and gave an order to 9 of 22 that really have none. Its competing phases and elements may have used any of our builds. Put on one zero, their energies agreed within 0.13 meV per atom in nine of ten, but about one magnetic run in fifty ended in another state."}, "notes": ["The moments are spins alone, and a site's is that within a sphere whose radius is about 0.4 of its atom's shortest bond."], "caution": "Some of these results are doubtful; see the notes after them.", "values": {"magnetic_order": "ferromagnetic", "kind_of_order_is_decided_in_this_method": true, "net_moment_μB_per_formula_unit": 3.0, "magnetisation_T": 0.61, "site_moments_μB": {"Ti": 0.26, "V": 2.26, "Rh": 0.07, "Ga": -0.03}, "list_of_orders": [{"order": "parallel spins", "energy_meV_per_magnetic_atom": 0}, {"order": "spins opposed in 1/4 of the V–V pairs at 4.34 Å and half at 6.13 Å", "energy_meV_per_magnetic_atom": 44}, {"order": "spins opposed in half of the V–V pairs at 4.34 Å and all at 6.13 Å", "energy_meV_per_magnetic_atom": 77}, {"order": "spins opposed in 2/3 of the V–V pairs at 4.34 Å and 1/3 at 6.13 Å", "energy_meV_per_magnetic_atom": 147}]}, "structure": {"cell": {"a": 6.132}, "sites": [["Ti", "4a", 0, 0, 0], ["V", "4c", 0.25, 0.25, 0.25], ["Rh", "4d", 0.75, 0.75, 0.75], ["Ga", "4b", 0.5, 0.5, 0.5]], "relaxed_in": "r²SCAN", "starting_structure": "a calculated one from the Alexandria database"}, "ground_state": {"method": "r²SCAN", "program": "dft", "energy_above_hull_meV_per_atom": 0}, "notes_on_the_results": {"notes": ["By their coarse meshes of k-points, the list's energies can be several meV off.", "This is the lowest state found from six collinear starts. The list's distances and energies, per V, are from rougher runs with fewer k-points, on the structure relaxed from parallel spins. With the two compared states relaxed and with the full k-points, the best other state of short period (spins opposed in half of the pairs at 4.34 Å and all at 6.13 Å) lies 77 meV per V higher. An order that turns over less often, as with two layers up and two down, or unevenly, as with one spin in four, lies closer to parallel spins, at +44 meV per V in the rougher runs, but isn't counted as the best other state. The list leaves out further states, from +175 up.", "Calculated moments can open a gap as narrow as this crystal's in one that is really a metal, as r²SCAN's do in TaSe₂, though a real gap may also be wider."]}}